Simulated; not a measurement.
{"subject": "Diffusion of H as an interstitial, at charge 0, along the Σ9 (221)[1-10] symmetric tilt boundary of Si (diamond)", "series": ["Interstitials diffusing along the Σ9 (221)[1-10] symmetric tilt boundary of Si (diamond), in which the moving element or its charge changes", "Diffusion of H as an interstitial, at charge 0, along grain boundaries of Si (diamond), in which the boundary changes"], "method": "Plane-wave PAW r²SCAN, at a cutoff of 510 eV, with no spin–orbit coupling, zero-point energy, tunnelling or entropy. The periodic cell has 204 sites and one defect, 11.5 Å from its images. Its size is fixed, as are the atoms at its second boundary, 15.5 Å away. The perfect crystal's cell has 216 sites, and meshes that are about as dense. A learned potential proposed the defect's forms and the hops between them, some of several atoms at once, within about 4.5 Å of the boundary. An optimiser of ours then relaxed on r²SCAN's forces the forms that might be lowest, and the forms and saddles of the lowest routes, aiming at 0.03 eV/Å, on 4 k-points and with a Gaussian smearing of 0.01 eV. For some lesser hop it found only a path that stays under the route's top, and no saddle. Hops in which atoms pass from site to site in a ring round the cell were left out. Each relaxed hop was traced from end to end, in steps that move no atom by more than about 0.7 Å, so a short one may have no points but its ends and its top. No frequencies were calculated. Each energy is a single point on 4 k-points, with a search for lower electronic states, extrapolated from a smearing of 0.01 eV. In the hybrids that search is the program's lighter one. The other methods are such single points on r²SCAN's deciding structures, on 4 k-points, scaled to their own volume of Si: HSE06 (480 eV, lengths × 0.999), DD-PBE0 (480 eV, lengths × 1.0024) and PBEsol (480 eV, lengths × 0.9978). Lengths, charges and moments are r²SCAN's. DD-PBE0 is a dielectric-dependent hybrid, whose share of exact exchange, 0.085, is one over r²SCAN's electronic permittivity of the host. Levels are means over the k-points, counted from the perfect crystal's valence edge. One with little share near the defect is the host's. A route is a chain of hops that carries H on without end, at least partly along the named direction, and its migration barrier is its highest point over that defect's lowest form. Each migration barrier counts from the lowest state in its own cell, so where the boundary binds the mover it can have a higher one than the crystal and still carry more.", "known_errors": "In random cases with a gap, a second search, twice as hard and on another potential, changed the easiest direction's value by 0.14 eV on average (10% of the mean value), and by over 0.1 eV in 2 of 12, and the other direction's by 0.05 eV on average (3% of the mean value), and by over 0.1 eV in 1 of 10. In tests, mostly of metals' grain boundaries, a new search in a cell of about twice the area changed the easiest direction's value by 0.15 eV on average (8% of the mean value), and by over 0.1 eV in 7 of 12, and the other direction's by 0.13 eV on average (6% of the mean value), and by over 0.1 eV in 3 of 11. One ordered boundary or interface at 0 K isn't a real one, which is more disordered and has many routes.", "lab_check": "Too few measurements could be compared to pass or fail our migration barriers in semiconductors. The mean error of r²SCAN was 1.39 eV for 5 activation energies of guests in polycrystalline Si, two of them of one guest (51% of their size, with 4 of ours too low). A dopant's measured one includes the cost of forming the defect that carries it, which a migration barrier doesn't. Counted instead from the dopant on its site, as we did only afterwards, As's two values are 30 and 33% too low.", "clean_boundary": {"method": "r²SCAN", "crystal": "diamond", "sigma": 9, "disorientation_deg": 38.94, "energy_J_m2": 0.226, "excess_volume_A": 0.08, "roomiest_hole_radius_A": 2.63, "roomiest_hole_radius_in_the_bulk_A": 2.36, "repeat_in_coincidence_cells": 1, "found_by": "A search of 747 trials on interatomic potentials, ranked by the learned PET-MAD, varied the grains' slide, the boundary's number of atoms and its repeat, at the crystal's composition. r²SCAN relaxed the lowest candidates, and this is the lowest of those that ended soundly, or the simplest that ties with it."}, "gap_of_the_perfect_crystal_eV": {"r²SCAN": 0.77, "HSE06": 1.14, "DD-PBE0": 0.99, "PBEsol": 0.47}, "doubts": ["Some of these results are doubtful; see the notes after them."], "in_the_perfect_crystal": [{"defect": "H as an interstitial", "searched": {"PET-MAD": {"starts": 51, "forms": 2, "paths": 10}, "r²SCAN": {"forms": 1, "paths": 1}}, "forms": [{"form": "A", "H": {"neighbours_A": {"Si": [1.62, 1.62]}, "next_atom_beyond_those_A": 3.05, "Voronoi_volume_A3": 18.7, "moment_muB": 0.02}, "levels": {"r²SCAN": {"highest_filled": {"eV": 0.7, "share_near_the_defect": 0.43}, "lowest_empty": {"eV": 0.92, "share_near_the_defect": 0.15}, "cell_moment_muB": 1.0}, "HSE06": {"highest_filled": {"eV": 0.96, "share_near_the_defect": 0.46}, "lowest_empty": {"eV": 1.29, "share_near_the_defect": 0.14}, "cell_moment_muB": 1.0}}, "over_the_lowest_form_eV": {"r²SCAN": 0.0}}], "main_hops": [{"hop": 1, "between_forms": ["A", "A"], "atoms_that_move_A": [["H", 1.93]], "H_at_the_top": {"neighbours_A": {"Si": [1.65, 1.65]}, "next_atom_beyond_those_A": 2.4, "Voronoi_volume_A3": 14.8, "Bader_charge_e": -0.8, "moment_muB": 0.03}, "levels": {"r²SCAN": {"highest_filled": {"eV": 0.89, "share_near_the_defect": 0.2}, "lowest_empty": {"eV": 0.95, "share_near_the_defect": 0.1}, "cell_moment_muB": 0.47}, "HSE06": {"highest_filled": {"eV": 1.07, "share_near_the_defect": 0.43}, "lowest_empty": {"eV": 1.29, "share_near_the_defect": 0.13}, "cell_moment_muB": 1.0}}, "top_over_its_two_ends_eV": {"r²SCAN": [0.39, 0.39]}, "top_over_the_lowest_form_eV": {"r²SCAN": 0.39}}], "lowest_route_in_any_direction": {"hops_in_a_repeat": 2, "repeat_A": 3.85, "highest_hop": 1, "migration_barrier_eV": {"r²SCAN": 0.39, "HSE06": 0.4, "DD-PBE0": 0.39, "PBEsol": 0.23}}}], "at_the_boundary": [{"defect": "H as an interstitial", "searched": {"PET-MAD": {"starts": 113, "forms": 38, "paths": 517}, "r²SCAN": {"forms": 20, "paths": 11, "further_tops_looked_at": 93}}, "forms": [{"form": "A", "H": {"height_A": 1.2, "neighbours_A": {"Si": [1.57]}, "next_atom_beyond_those_A": 2.56, "Voronoi_volume_A3": 17.9, "moment_muB": 0.11}, "levels": {"r²SCAN": {"highest_filled": {"eV": -0.02, "share_near_the_defect": 0.35}, "lowest_empty": {"eV": 0.48, "share_near_the_defect": 0.4}, "cell_moment_muB": 1.0}, "HSE06": {"highest_filled": {"eV": 0.03, "share_near_the_defect": 0.36}, "lowest_empty": {"eV": 0.81, "share_near_the_defect": 0.41}, "cell_moment_muB": 1.0}}, "over_the_lowest_form_eV": {"r²SCAN": 0.0}}, {"form": "B", "H": {"height_A": 4.42, "neighbours_A": {"Si": [1.62, 1.71]}, "next_atom_beyond_those_A": 2.93, "Voronoi_volume_A3": 19.1, "moment_muB": 0.03}, "levels": {"r²SCAN": {"highest_filled": {"eV": 0.64, "share_near_the_defect": 0.55}, "lowest_empty": {"eV": 1.02, "share_near_the_defect": 0.18}, "cell_moment_muB": 1.0}, "HSE06": {"highest_filled": {"eV": 0.85, "share_near_the_defect": 0.57}, "lowest_empty": {"eV": 1.4, "share_near_the_defect": 0.17}, "cell_moment_muB": 1.0}}, "over_the_lowest_form_eV": {"r²SCAN": 0.04}}, {"form": "C", "H": {"height_A": 0.3, "neighbours_A": {"Si": [1.57]}, "next_atom_beyond_those_A": 2.69, "Voronoi_volume_A3": 18.1, "Bader_charge_e": -0.58, "moment_muB": 0.11}, "levels": {"r²SCAN": {"highest_filled": {"eV": -0.09, "share_near_the_defect": 0.3}, "lowest_empty": {"eV": 0.44, "share_near_the_defect": 0.38}, "cell_moment_muB": 1.0}}, "over_the_lowest_form_eV": {"r²SCAN": 0.05}}, {"form": "D", "H": {"height_A": 0.56, "neighbours_A": {"Si": [1.61, 1.64]}, "next_atom_beyond_those_A": 2.94, "Voronoi_volume_A3": 17.8, "moment_muB": 0.0}, "levels": {"r²SCAN": {"highest_filled": {"eV": 0.91, "share_near_the_defect": 0.36}, "lowest_empty": {"eV": 1.09, "share_near_the_defect": 0.04}}}, "over_the_lowest_form_eV": {"r²SCAN": 0.08}}, {"form": "E", "H": {"height_A": 0.11, "neighbours_A": {"Si": [1.63, 1.64]}, "next_atom_beyond_those_A": 2.92, "Voronoi_volume_A3": 19.3, "moment_muB": -0.0}, "levels": {"r²SCAN": {"highest_filled": {"eV": 1.02, "share_near_the_defect": 0.16}, "lowest_empty": {"eV": 1.1, "share_near_the_defect": 0.11}}}, "over_the_lowest_form_eV": {"r²SCAN": 0.14}}, {"form": "F", "H": {"height_A": 2.59, "neighbours_A": {"Si": [1.6, 1.63]}, "next_atom_beyond_those_A": 2.86, "Voronoi_volume_A3": 17.6, "moment_muB": 0.0}, "levels": {"r²SCAN": {"highest_filled": {"eV": 0.93, "share_near_the_defect": 0.35}, "lowest_empty": {"eV": 1.1, "share_near_the_defect": 0.03}}}, "over_the_lowest_form_eV": {"r²SCAN": 0.14}}, {"form": "G", "H": {"height_A": 0.82, "neighbours_A": {"Si": [1.59]}, "next_atom_beyond_those_A": 2.57, "Voronoi_volume_A3": 17.4, "moment_muB": 0.13}, "levels": {"r²SCAN": {"highest_filled": {"eV": -0.07, "share_near_the_defect": 0.32}, "lowest_empty": {"eV": 0.44, "share_near_the_defect": 0.4}, "cell_moment_muB": 1.0}}, "over_the_lowest_form_eV": {"r²SCAN": 0.19}}, {"form": "H", "H": {"height_A": 0.47, "neighbours_A": {"Si": [1.62]}, "next_atom_beyond_those_A": 2.34, "Voronoi_volume_A3": 17.3, "moment_muB": 0.15}, "levels": {"r²SCAN": {"highest_filled": {"eV": -0.08, "share_near_the_defect": 0.34}, "lowest_empty": {"eV": 0.49, "share_near_the_defect": 0.41}, "cell_moment_muB": 1.0}}, "over_the_lowest_form_eV": {"r²SCAN": 0.23}}], "main_hops": [{"hop": 1, "between_forms": ["C", "E"], "atoms_that_move_A": [["H", 1.29]], "H_at_the_top": {"height_A": 0.32, "neighbours_A": {"Si": [1.61, 1.91]}, "next_atom_beyond_those_A": 2.8, "Voronoi_volume_A3": 18.8, "moment_muB": 0.1}, "levels": {"r²SCAN": {"highest_filled": {"eV": 0.79, "share_near_the_defect": 0.48}, "lowest_empty": {"eV": 1.06, "share_near_the_defect": 0.18}, "cell_moment_muB": 1.0}}, "top_over_its_two_ends_eV": {"r²SCAN": [0.25, 0.17]}, "top_over_the_lowest_form_eV": {"r²SCAN": 0.3}}, {"hop": 2, "between_forms": ["F", "F"], "atoms_that_move_A": [["H", 1.9]], "H_at_the_top": {"height_A": 2.87, "neighbours_A": {"Si": [1.57, 1.72]}, "next_atom_beyond_those_A": 2.46, "Voronoi_volume_A3": 14.5, "moment_muB": 0.0}, "levels": {"r²SCAN": {"highest_filled": {"eV": 1.02, "share_near_the_defect": 0.29}, "lowest_empty": {"eV": 1.13, "share_near_the_defect": 0.04}}, "HSE06": {"highest_filled": {"eV": 1.35, "share_near_the_defect": 0.29}, "lowest_empty": {"eV": 1.49, "share_near_the_defect": 0.04}}}, "top_over_its_two_ends_eV": {"r²SCAN": [0.18, 0.18]}, "top_over_the_lowest_form_eV": {"r²SCAN": 0.32}}, {"hop": 3, "between_forms": ["H", "D"], "atoms_that_move_A": [["H", 2.04]], "H_at_the_top": {"height_A": 0.24, "neighbours_A": {"Si": [1.66]}, "next_atom_beyond_those_A": 2.22, "Voronoi_volume_A3": 15.9, "moment_muB": 0.17}, "levels": {"r²SCAN": {"highest_filled": {"eV": -0.06, "share_near_the_defect": 0.53}, "lowest_empty": {"eV": 0.52, "share_near_the_defect": 0.6}, "cell_moment_muB": 1.0}}, "top_over_its_two_ends_eV": {"r²SCAN": [0.1, 0.25]}, "top_over_the_lowest_form_eV": {"r²SCAN": 0.33}}, {"hop": 4, "between_forms": ["F", "F"], "atoms_that_move_A": [["H", 1.94]], "H_at_the_top": {"height_A": 2.22, "neighbours_A": {"Si": [1.57, 1.71]}, "next_atom_beyond_those_A": 2.45, "Voronoi_volume_A3": 15.8, "moment_muB": 0.0}, "levels": {"r²SCAN": {"highest_filled": {"eV": 0.95, "share_near_the_defect": 0.31}, "lowest_empty": {"eV": 1.11, "share_near_the_defect": 0.04}}, "HSE06": {"highest_filled": {"eV": 1.28, "share_near_the_defect": 0.32}, "lowest_empty": {"eV": 1.48, "share_near_the_defect": 0.04}}}, "top_over_its_two_ends_eV": {"r²SCAN": [0.2, 0.2]}, "top_over_the_lowest_form_eV": {"r²SCAN": 0.34}}, {"hop": 5, "between_forms": ["C", "H"], "atoms_that_move_A": [["H", 1.03]], "H_at_the_top": {"height_A": 0.09, "neighbours_A": {"Si": [1.95, 2.04, 2.31]}, "next_atom_beyond_those_A": 2.71, "Voronoi_volume_A3": 17.7, "Bader_charge_e": -0.26, "moment_muB": 0.23}, "levels": {"r²SCAN": {"highest_filled": {"eV": -0.17, "share_near_the_defect": 0.32}, "lowest_empty": {"eV": 0.45, "share_near_the_defect": 0.47}, "cell_moment_muB": 1.0}, "HSE06": {"highest_filled": {"eV": -0.15, "share_near_the_defect": 0.34}, "lowest_empty": {"eV": 0.77, "share_near_the_defect": 0.49}, "cell_moment_muB": 1.0}}, "top_over_its_two_ends_eV": {"r²SCAN": [0.33, 0.15]}, "top_over_the_lowest_form_eV": {"r²SCAN": 0.38}}, {"hop": 6, "between_forms": ["G", "D"], "atoms_that_move_A": [["H", 2.08]], "H_at_the_top": {"height_A": 0.65, "neighbours_A": {"Si": [1.59, 1.73]}, "next_atom_beyond_those_A": 2.38, "Voronoi_volume_A3": 15.4, "moment_muB": -0.0}, "levels": {"r²SCAN": {"highest_filled": {"eV": 0.99, "share_near_the_defect": 0.26}, "lowest_empty": {"eV": 1.12, "share_near_the_defect": 0.05}}, "HSE06": {"highest_filled": {"eV": 1.32, "share_near_the_defect": 0.27}, "lowest_empty": {"eV": 1.48, "share_near_the_defect": 0.05}}}, "top_over_its_two_ends_eV": {"r²SCAN": [0.23, 0.34]}, "top_over_the_lowest_form_eV": {"r²SCAN": 0.42}}], "lowest_route_along_[1-10]": {"hops_in_a_repeat": 2, "repeat_A": {"[1-10]": 3.85, "[11-4]": 0.0}, "highest_hop": 4, "migration_barrier_eV": {"r²SCAN": 0.34, "HSE06": 0.35, "DD-PBE0": 0.31, "PBEsol": 0.22}}, "lowest_route_along_[11-4]": {"hops_in_a_repeat": 10, "repeat_A": {"[1-10]": 0.0, "[11-4]": 11.55}, "highest_hop": 6, "migration_barrier_eV": {"r²SCAN": 0.42, "HSE06": 0.43, "DD-PBE0": 0.38, "PBEsol": 0.29}}}], "result": {"in the perfect crystal": {"migration_barrier_eV": {"r²SCAN": 0.39, "HSE06": 0.4, "DD-PBE0": 0.39, "PBEsol": 0.23}}, "along [1-10]": {"migration_barrier_eV": {"r²SCAN": 0.34, "HSE06": 0.35, "DD-PBE0": 0.31, "PBEsol": 0.22}}, "along [11-4]": {"migration_barrier_eV": {"r²SCAN": 0.42, "HSE06": 0.43, "DD-PBE0": 0.38, "PBEsol": 0.29}}, "segregation_energy_eV_negative_if_bound": {"r²SCAN": -0.23, "HSE06": -0.25, "DD-PBE0": -0.21, "PBEsol": -0.19}, "easiest_top_over_the_lowest_state_in_the_perfect_crystal_eV": {"r²SCAN": 0.11, "HSE06": 0.1, "DD-PBE0": 0.1, "PBEsol": 0.03}, "easiest_direction_less_the_perfect_crystal_eV": {"r²SCAN": -0.05, "HSE06": -0.04, "DD-PBE0": -0.08, "PBEsol": 0.0}, "agreement": "In DD-PBE0 the migration barrier is lower along the boundary. In r²SCAN, HSE06 and PBEsol the difference is within 0.05 eV of zero. They span 0.08 eV, or 100% of the largest.", "with_the_segregation_energy_counted": {"about": "That difference plus the segregation energy is the change in the activation energy of the flux that this defect carries, while it's dilute and in equilibrium with the perfect crystal. A strongly bound one soon fills its sites, and then gains less. Another defect may carry more.", "easiest_direction_less_the_perfect_crystal_eV": {"r²SCAN": -0.27, "HSE06": -0.3, "DD-PBE0": -0.29, "PBEsol": -0.19}, "agreement": "The methods agree on the sign. In r²SCAN, HSE06, DD-PBE0 and PBEsol that flux has a lower activation energy along the boundary. They span 0.11 eV, or 37% of the largest."}, "log10_rates": {"about": "The common logarithm of (kT/h) exp(−E/kT), per second, with that migration barrier as E. The prefactor is assumed, and entropies and correlation are left out, so it may be off by a few powers of ten. It's for a defect that is already there.", "at_400_C": {"easiest direction": {"r²SCAN": 10.6, "HSE06": 10.5, "DD-PBE0": 10.8, "PBEsol": 11.5, "spread": 1.0}, "perfect crystal": {"r²SCAN": 10.2, "HSE06": 10.2, "DD-PBE0": 10.2, "PBEsol": 11.4, "spread": 1.2}}, "at_1000_C": {"easiest direction": {"r²SCAN": 12.1, "HSE06": 12.0, "DD-PBE0": 12.2, "PBEsol": 12.6, "spread": 0.6}, "perfect crystal": {"r²SCAN": 11.9, "HSE06": 11.8, "DD-PBE0": 11.9, "PBEsol": 12.5, "spread": 0.7}}}}, "structures": {"of": "H as an interstitial, at the boundary, relaxed in r²SCAN", "cell_A": [[11.549, 0.0, 0.0], [0.0, 11.549, 0.0], [0.0, 0.0, 31.0026]], "boundary_at_z_A": 15.5, "symbols": "Si Si Si Si Si Si Si Si Si Si Si Si Si Si Si Si Si Si Si Si Si Si Si Si Si Si Si Si Si Si Si Si Si Si Si Si Si Si Si Si Si Si Si Si Si Si Si Si Si Si Si Si Si Si Si Si Si Si Si Si Si Si Si Si Si Si Si Si Si Si Si Si Si Si Si Si Si Si Si Si Si Si Si Si Si Si Si Si Si Si Si Si Si Si Si Si Si Si Si Si Si Si Si Si Si Si Si Si Si Si Si Si Si Si Si Si Si Si Si Si Si Si Si Si Si Si Si Si Si Si Si Si Si Si Si Si Si Si Si Si Si Si Si Si Si Si Si Si Si Si Si Si Si Si Si Si Si Si Si Si Si Si Si Si Si Si Si Si Si Si Si Si Si Si Si Si Si Si Si Si Si Si Si Si Si Si Si Si Si Si Si Si Si Si Si Si Si Si Si Si Si Si Si Si H", "lowest_form_A": [[2.89, 6.93, 0.26], [0.96, 5.62, 0.68], [0.96, 10.05, 1.24], [2.89, 8.79, 1.65], [2.89, 3.01, 29.35], [0.96, 4.27, 29.76], [0.96, 11.39, 30.32], [2.89, 1.16, 30.74], [6.74, 6.93, 0.26], [4.81, 5.62, 0.68], [4.81, 10.05, 1.24], [6.74, 8.79, 1.65], [6.74, 3.01, 29.35], [4.81, 4.27, 29.76], [4.81, 11.39, 30.32], [6.74, 1.16, 30.74], [10.59, 6.93, 0.26], [8.66, 5.62, 0.68], [8.66, 10.05, 1.24], [10.59, 8.79, 1.65], [10.59, 3.01, 29.35], [8.66, 4.27, 29.76], [8.66, 11.39, 30.32], [10.59, 1.16, 30.74], [2.88, 1.53, 2.1], [0.96, 0.32, 2.7], [0.96, 4.83, 2.9], [2.88, 3.54, 3.33], [2.88, 8.04, 3.89], [0.96, 6.74, 4.31], [0.96, 11.21, 4.92], [2.88, 9.93, 5.31], [2.88, 2.88, 5.63], [0.96, 1.62, 6.2], [0.96, 6.08, 6.58], [2.88, 4.79, 7.02], [2.88, 9.29, 7.55], [0.95, 8.01, 7.95], [0.96, 0.97, 8.47], [2.88, 11.22, 8.91], [2.88, 4.13, 9.3], [0.96, 2.88, 9.86], [0.95, 7.37, 10.2], [2.88, 6.1, 10.58], [2.88, 10.57, 11.18], [0.95, 9.27, 11.6], [0.97, 2.23, 12.17], [2.9, 0.93, 12.57], [2.83, 5.46, 12.8], [0.92, 4.25, 13.4], [0.95, 8.54, 13.85], [2.88, 7.28, 14.26], [2.89, 0.16, 14.81], [0.96, 10.4, 15.23], [0.98, 4.62, 15.76], [2.9, 5.95, 16.19], [2.9, 1.52, 16.73], [0.97, 2.77, 17.15], [0.97, 10.03, 17.6], [2.9, 11.24, 18.2], [2.89, 6.73, 18.42], [0.97, 8.03, 18.84], [0.97, 3.51, 19.39], [2.9, 4.82, 19.81], [2.9, 0.34, 20.42], [0.97, 1.62, 20.81], [0.97, 8.67, 21.14], [2.9, 9.93, 21.7], [2.89, 5.47, 22.09], [0.97, 6.77, 22.53], [0.97, 2.25, 23.05], [2.89, 3.54, 23.45], [2.89, 10.57, 23.98], [0.97, 0.32, 24.42], [0.97, 7.41, 24.81], [2.89, 8.67, 25.37], [2.89, 4.17, 25.7], [0.97, 5.45, 26.08], [0.97, 0.97, 26.69], [2.89, 2.27, 27.11], [2.89, 9.32, 27.67], [0.96, 10.61, 28.1], [0.96, 6.1, 28.3], [2.89, 7.31, 28.91], [6.74, 1.53, 2.1], [4.81, 0.32, 2.7], [4.81, 4.83, 2.9], [6.74, 3.54, 3.33], [6.74, 8.04, 3.89], [4.81, 6.74, 4.31], [4.81, 11.21, 4.91], [6.73, 9.93, 5.3], [6.73, 2.88, 5.63], [4.81, 1.62, 6.18], [4.81, 6.08, 6.58], [6.74, 4.79, 7.02], [6.73, 9.29, 7.55], [4.81, 8.01, 7.95], [4.81, 0.96, 8.45], [6.73, 11.22, 8.91], [6.74, 4.14, 9.29], [4.82, 2.88, 9.82], [4.81, 7.38, 10.2], [6.71, 6.07, 10.62], [6.73, 10.57, 11.18], [4.81, 9.27, 11.6], [4.83, 2.2, 12.09], [6.75, 0.93, 12.58], [6.67, 5.38, 12.85], [4.58, 4.07, 13.54], [4.8, 8.54, 13.85], [6.72, 7.26, 14.26], [6.73, 0.16, 14.82], [4.81, 10.39, 15.24], [4.88, 4.7, 15.85], [6.8, 5.98, 16.22], [6.74, 1.51, 16.74], [4.82, 2.79, 17.16], [4.82, 10.03, 17.6], [6.74, 11.23, 18.2], [6.76, 6.74, 18.44], [4.82, 8.02, 18.84], [4.82, 3.51, 19.41], [6.75, 4.82, 19.82], [6.74, 0.34, 20.42], [4.82, 1.62, 20.81], [4.82, 8.67, 21.14], [6.75, 9.93, 21.7], [6.75, 5.47, 22.1], [4.82, 6.77, 22.53], [4.82, 2.25, 23.06], [6.74, 3.54, 23.45], [6.74, 10.57, 23.98], [4.82, 0.32, 24.42], [4.82, 7.41, 24.81], [6.74, 8.67, 25.37], [6.74, 4.17, 25.7], [4.82, 5.45, 26.08], [4.82, 0.97, 26.69], [6.74, 2.27, 27.11], [6.74, 9.32, 27.67], [4.81, 10.61, 28.1], [4.81, 6.1, 28.3], [6.74, 7.31, 28.91], [10.58, 1.53, 2.1], [8.66, 0.32, 2.7], [8.66, 4.83, 2.9], [10.58, 3.54, 3.33], [10.58, 8.04, 3.89], [8.66, 6.74, 4.31], [8.66, 11.21, 4.92], [10.58, 9.93, 5.31], [10.58, 2.88, 5.63], [8.66, 1.63, 6.2], [8.66, 6.08, 6.58], [10.58, 4.78, 7.02], [10.58, 9.29, 7.56], [8.65, 8.0, 7.96], [8.66, 0.98, 8.47], [10.58, 11.23, 8.91], [10.58, 4.13, 9.3], [8.66, 2.88, 9.86], [8.64, 7.36, 10.21], [10.57, 6.09, 10.58], [10.58, 10.57, 11.19], [8.66, 9.27, 11.6], [8.67, 2.22, 12.17], [10.6, 0.94, 12.59], [10.54, 5.44, 12.8], [8.62, 4.23, 13.42], [8.65, 8.53, 13.84], [10.57, 7.28, 14.26], [10.58, 0.15, 14.82], [8.65, 10.39, 15.24], [8.68, 4.62, 15.78], [10.61, 5.94, 16.18], [10.59, 1.51, 16.74], [8.67, 2.77, 17.16], [8.67, 10.03, 17.6], [10.59, 11.23, 18.2], [10.6, 6.73, 18.41], [8.68, 8.03, 18.85], [8.67, 3.51, 19.4], [10.6, 4.82, 19.81], [10.6, 0.34, 20.42], [8.67, 1.62, 20.81], [8.68, 8.68, 21.15], [10.6, 9.93, 21.71], [10.6, 5.47, 22.09], [8.67, 6.77, 22.53], [8.67, 2.25, 23.06], [10.59, 3.54, 23.45], [10.6, 10.58, 23.98], [8.67, 0.32, 24.42], [8.67, 7.41, 24.81], [10.59, 8.67, 25.37], [10.59, 4.16, 25.7], [8.67, 5.45, 26.09], [8.66, 0.97, 26.69], [10.59, 2.27, 27.11], [10.59, 9.32, 27.67], [8.66, 10.61, 28.1], [8.66, 6.1, 28.3], [10.59, 7.31, 28.91], [3.58, 3.12, 14.31]], "top_of_the_easiest_route_A": [[2.89, 6.93, 0.26], [0.96, 5.62, 0.68], [0.96, 10.05, 1.24], [2.89, 8.79, 1.65], [2.89, 3.01, 29.35], [0.96, 4.27, 29.76], [0.96, 11.39, 30.32], [2.89, 1.16, 30.74], [6.74, 6.93, 0.26], [4.81, 5.62, 0.68], [4.81, 10.05, 1.24], [6.74, 8.79, 1.65], [6.74, 3.01, 29.35], [4.81, 4.27, 29.76], [4.81, 11.39, 30.32], [6.74, 1.16, 30.74], [10.59, 6.93, 0.26], [8.66, 5.62, 0.68], [8.66, 10.05, 1.24], [10.59, 8.79, 1.65], [10.59, 3.01, 29.35], [8.66, 4.27, 29.76], [8.66, 11.39, 30.32], [10.59, 1.16, 30.74], [2.89, 1.53, 2.1], [0.96, 0.33, 2.7], [0.96, 4.83, 2.91], [2.89, 3.54, 3.33], [2.89, 8.04, 3.9], [0.96, 6.74, 4.31], [0.96, 11.22, 4.92], [2.89, 9.93, 5.31], [2.89, 2.89, 5.64], [0.96, 1.63, 6.2], [0.96, 6.09, 6.59], [2.89, 4.79, 7.02], [2.89, 9.3, 7.56], [0.96, 8.02, 7.96], [0.97, 0.98, 8.48], [2.89, 11.23, 8.92], [2.89, 4.15, 9.3], [0.98, 2.89, 9.86], [0.97, 7.38, 10.21], [2.9, 6.11, 10.58], [2.89, 10.59, 11.19], [0.96, 9.28, 11.62], [0.97, 2.26, 12.17], [2.89, 0.95, 12.6], [2.97, 5.47, 12.8], [1.09, 4.27, 13.41], [0.97, 8.53, 13.86], [2.91, 7.28, 14.26], [2.89, 0.16, 14.82], [0.97, 10.39, 15.24], [1.0, 4.63, 15.75], [2.91, 5.93, 16.18], [2.89, 1.51, 16.74], [0.97, 2.77, 17.15], [0.97, 10.03, 17.6], [2.89, 11.23, 18.2], [2.9, 6.72, 18.4], [0.97, 8.01, 18.83], [0.97, 3.51, 19.39], [2.89, 4.81, 19.81], [2.89, 0.34, 20.42], [0.97, 1.62, 20.8], [0.97, 8.66, 21.13], [2.89, 9.92, 21.7], [2.89, 5.46, 22.09], [0.97, 6.76, 22.52], [0.97, 2.25, 23.05], [2.89, 3.53, 23.45], [2.89, 10.57, 23.98], [0.97, 0.32, 24.41], [0.97, 7.41, 24.8], [2.89, 8.66, 25.37], [2.89, 4.16, 25.7], [0.97, 5.44, 26.08], [0.96, 0.97, 26.69], [2.89, 2.27, 27.11], [2.89, 9.32, 27.67], [0.96, 10.61, 28.1], [0.96, 6.1, 28.3], [2.89, 7.31, 28.91], [6.74, 1.53, 2.1], [4.81, 0.33, 2.7], [4.81, 4.83, 2.91], [6.74, 3.54, 3.33], [6.74, 8.04, 3.89], [4.81, 6.74, 4.31], [4.81, 11.22, 4.92], [6.74, 9.94, 5.3], [6.74, 2.89, 5.64], [4.81, 1.63, 6.2], [4.81, 6.09, 6.58], [6.74, 4.79, 7.02], [6.74, 9.3, 7.55], [4.82, 8.02, 7.94], [4.81, 0.98, 8.48], [6.74, 11.23, 8.91], [6.74, 4.14, 9.3], [4.82, 2.89, 9.87], [4.81, 7.4, 10.19], [6.74, 6.12, 10.57], [6.74, 10.58, 11.19], [4.81, 9.28, 11.61], [4.82, 2.24, 12.17], [6.73, 0.93, 12.59], [6.71, 5.5, 12.79], [4.85, 4.24, 13.42], [4.82, 8.55, 13.85], [6.74, 7.3, 14.27], [6.74, 0.16, 14.82], [4.82, 10.4, 15.24], [4.83, 4.63, 15.76], [6.74, 5.94, 16.18], [6.74, 1.51, 16.74], [4.82, 2.77, 17.15], [4.82, 10.02, 17.6], [6.74, 11.23, 18.2], [6.74, 6.72, 18.41], [4.82, 8.02, 18.83], [4.82, 3.51, 19.39], [6.74, 4.81, 19.81], [6.74, 0.34, 20.42], [4.82, 1.62, 20.81], [4.82, 8.67, 21.14], [6.74, 9.92, 21.7], [6.74, 5.46, 22.09], [4.82, 6.76, 22.52], [4.82, 2.25, 23.05], [6.74, 3.53, 23.45], [6.74, 10.57, 23.98], [4.82, 0.32, 24.41], [4.82, 7.41, 24.81], [6.74, 8.66, 25.37], [6.74, 4.16, 25.7], [4.82, 5.44, 26.08], [4.82, 0.97, 26.69], [6.74, 2.27, 27.11], [6.74, 9.32, 27.67], [4.81, 10.61, 28.1], [4.81, 6.1, 28.3], [6.74, 7.31, 28.91], [10.59, 1.53, 2.1], [8.66, 0.33, 2.7], [8.66, 4.83, 2.91], [10.59, 3.54, 3.33], [10.59, 8.05, 3.9], [8.66, 6.74, 4.31], [8.66, 11.22, 4.92], [10.59, 9.94, 5.31], [10.59, 2.88, 5.64], [8.66, 1.63, 6.2], [8.66, 6.09, 6.59], [10.59, 4.79, 7.02], [10.59, 9.3, 7.56], [8.67, 8.02, 7.95], [8.66, 0.98, 8.47], [10.59, 11.24, 8.92], [10.59, 4.12, 9.3], [8.66, 2.89, 9.86], [8.66, 7.39, 10.2], [10.58, 6.09, 10.56], [10.59, 10.6, 11.2], [8.67, 9.29, 11.61], [8.64, 2.23, 12.16], [10.59, 0.97, 12.6], [10.77, 5.54, 12.79], [8.5, 4.2, 13.46], [8.66, 8.54, 13.85], [10.58, 7.29, 14.31], [10.59, 0.17, 14.82], [8.67, 10.4, 15.24], [8.65, 4.63, 15.78], [10.6, 5.9, 16.18], [10.59, 1.51, 16.74], [8.67, 2.77, 17.16], [8.67, 10.03, 17.6], [10.59, 11.23, 18.2], [10.59, 6.72, 18.4], [8.67, 8.01, 18.83], [8.67, 3.51, 19.4], [10.59, 4.81, 19.81], [10.59, 0.34, 20.42], [8.67, 1.62, 20.81], [8.67, 8.67, 21.13], [10.59, 9.92, 21.7], [10.59, 5.46, 22.09], [8.67, 6.76, 22.52], [8.67, 2.25, 23.05], [10.59, 3.53, 23.45], [10.59, 10.57, 23.98], [8.67, 0.32, 24.42], [8.67, 7.41, 24.8], [10.59, 8.66, 25.37], [10.59, 4.16, 25.7], [8.66, 5.44, 26.08], [8.66, 0.97, 26.69], [10.59, 2.27, 27.11], [10.59, 9.32, 27.67], [8.66, 10.61, 28.1], [8.66, 6.1, 28.3], [10.59, 7.31, 28.91], [-1.35, 4.16, 13.28]]}, "notes_on_the_results": {"doubts": ["For H as an interstitial, at the boundary: in r²SCAN, HSE06, DD-PBE0 and PBEsol, its highest point along [1-10] has a filled level above the crystal's conduction edge, so the defect's own charge there may not be the cell's.", "For H as an interstitial, at the boundary: in r²SCAN, HSE06, DD-PBE0 and PBEsol, its highest point along [11-4] has a filled level above the crystal's conduction edge, so the defect's own charge there may not be the cell's.", "For H as an interstitial, in the perfect crystal: in PBEsol, its lowest form has a filled level above the crystal's conduction edge, so the defect's own charge there may not be the cell's.", "For H as an interstitial, in the perfect crystal: in r²SCAN and PBEsol, its highest point in any direction has a filled level above the crystal's conduction edge, so the defect's own charge there may not be the cell's."]}, "run_times": ["search for forms and paths on the learned potential PET-MAD, 2 runs (205 atoms): 51 to 4,999 s each on 16 vCPUs (AMD EPYC 9755, Intel Xeon).", "r²SCAN relaxations of forms, paths and saddles in the DFT code, 25 runs (205 atoms): 28 to 450 s each on one H100.", "search for forms and paths on the learned potential PET-MAD, 22 runs (205 to 217 atoms): 5 to 3,072 s each on 8 vCPUs (AMD EPYC, AMD EPYC 9755, Intel Xeon).", "force constants on the learned potential PET-MAD, from which DFT's optimiser starts, 7 runs (205 atoms): 45 to 204 s each on 8 vCPUs (AMD EPYC, AMD EPYC 9755, Intel Xeon).", "r²SCAN single point, with a search for lower electronic states, in the DFT code, 15 runs (205 to 216 atoms): 17 to 54 s each on one H100.", "HSE06 stresses of the perfect crystal, for its lattice, in the DFT code (2 atoms): 7 s on 16 vCPUs (AMD EPYC).", "HSE06 single point, with a search for lower electronic states, in the DFT code, 6 runs (205 atoms): 44 to 55 s each on one H100.", "r²SCAN electronic permittivity of the perfect crystal (2 atoms): 3 s on 16 vCPUs (AMD EPYC).", "DD-PBE0 stresses of the perfect crystal, for its lattice, in the DFT code (2 atoms): 12 s on 16 vCPUs (AMD EPYC).", "DD-PBE0 single point, with a search for lower electronic states, in the DFT code, 6 runs (205 atoms): 56 to 70 s each on one H100.", "PBEsol stresses of the perfect crystal, for its lattice, in the DFT code (2 atoms): 3 s on 16 vCPUs (AMD EPYC).", "PBEsol single point, with a search for lower electronic states, in the DFT code, 6 runs (205 atoms): 21 to 29 s each on one H100.", "r²SCAN single point, with a search for lower electronic states, in the DFT code, 3 runs (204 to 217 atoms): 16 to 26 s each on one H200.", "HSE06 single point, with a search for lower electronic states, in the DFT code, 4 runs (204 to 217 atoms): 42 to 45 s each on one H200.", "DD-PBE0 single point, with a search for lower electronic states, in the DFT code, 4 runs (204 to 217 atoms): 42 to 53 s each on one H200.", "PBEsol single point, with a search for lower electronic states, in the DFT code, 4 runs (204 to 217 atoms): 14 to 22 s each on one H200.", "r²SCAN band edges of the perfect crystal (2 atoms): 3 s on 16 vCPUs (AMD EPYC).", "HSE06 band edges of the perfect crystal (2 atoms): 5 s on 16 vCPUs (AMD EPYC).", "DD-PBE0 band edges of the perfect crystal (2 atoms): 6 s on 16 vCPUs (AMD EPYC).", "PBEsol band edges of the perfect crystal (2 atoms): 3 s on 16 vCPUs (AMD EPYC).", "r²SCAN relaxations of forms, paths and saddles in the DFT code, 2 runs (217 atoms): 636 to 4,054 s each on 16 vCPUs (AMD EPYC)."]}